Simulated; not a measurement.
{"formula": "RhAg4Zn5", "space_group": "P4/mmm", "property": "electric field gradients and quadrupole couplings", "method": {"name": "r²SCAN", "program": "dft", "known_error": "In our tests on 74 crystals, 83 quadrupole couplings of various elements lay typically 10% from the measured ones, and within 25% four times in five, though small ones can be far off."}, "notes": ["The gradients are for atoms at rest. Vzz is the tensor's principal value of largest size. A coupling is the size of eQVzz/h, for the isotope's tabulated quadrupole moment Q (Stone, IAEA, INDC(NDS)-0833, 2021). A site's number counts its element's sites in the structure's order."], "caution": "Some of these results are doubtful; see the notes after them.", "values": {"sites": {"Rh": {"Vzz_1e21_V_per_m2": 3.59, "asymmetry": 0.0}, "Ag1": {"Vzz_1e21_V_per_m2": -0.64, "asymmetry": 0.0}, "Ag2": {"Vzz_1e21_V_per_m2": 2.27, "asymmetry": 0.0}, "Zn1": {"Vzz_1e21_V_per_m2": 0.55, "asymmetry": 0.0, "Vzz_axis": "along c", "isotope": "67Zn", "quadrupole_coupling_size_MHz": 1.63, "highest_NQR_line_MHz": 0.488}, "Zn2": {"Vzz_1e21_V_per_m2": 1.51, "asymmetry": 0.0, "Vzz_axis": "along c (towards a neighbouring Zn)", "isotope": "67Zn", "quadrupole_coupling_size_MHz": 4.47, "highest_NQR_line_MHz": 1.34}, "Zn3": {"Vzz_1e21_V_per_m2": -0.71, "asymmetry": 0.0, "Vzz_axis": "along c", "isotope": "67Zn", "quadrupole_coupling_size_MHz": 2.1, "highest_NQR_line_MHz": 0.631}}}, "structure": {"cell": {"a": 3.011, "c": 16.62}, "sites": [["Rh", "1a", 0, 0, 0], ["Ag", "2g", 0, 0, 0.1905], ["Ag", "2g", 0, 0, 0.3981], ["Zn", "1d", 0.5, 0.5, 0.5], ["Zn", "2h", 0.5, 0.5, 0.0865], ["Zn", "2h", 0.5, 0.5, 0.2943]], "relaxed_in": "r²SCAN", "starting_structure": "a calculated one from the Alexandria database"}, "ground_state": {"method": "r²SCAN", "program": "dft", "energy_above_hull_meV_per_atom": 42, "magnetic_order": "none"}, "notes_on_the_results": {"notes": ["At Zn1, a coarser mesh of k-points changes the gradient by 9%.", "At Zn3, a coarser mesh of k-points changes the gradient by 10%.", "At Rh, Ag1 and Ag2, a coarser mesh of k-points may change the gradient by up to a quarter, or by 0.04 × 10²¹ V/m² where it is small."]}, "run_times": {"this_property": ["r²SCAN single point with electric field gradients, 2 runs (10 atoms): 12 s (1,350 k-points) and 22 s (2,646 k-points) on 16 vCPUs (AMD EPYC)."]}}